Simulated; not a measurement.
{"formula": "YMoB4", "space_group": "Pbam", "property": "point defect", "of": {"defect": "interstitial H"}, "method": {"name": "DD-RSH-CAM supercell at one k-point, with the atoms held where r²SCAN left them after a search in PBEsol, and corrected for its size", "program": "VASP 6.6.1, with our DFT code for the band gap and the permittivities, and pydefect 0.10.1 for the correction", "known_error": "Hydrogen's levels were 0.13 eV from measured ones on average in eight semiconductors."}, "notes": ["Those differ slightly, which adds to the error of any difference between the runs, and can by itself fail a check.", "Charges from +1 to −1 were calculated, in a supercell of 96 atoms whose images lie 9.4 Å apart. There, at one mean-value k-point, away from Γ, VASP relaxed 13 defect structures with PBEsol, and then, with r²SCAN, the best at each charge that the defect held. A relaxation stops, often at its first step in the second functional, once it is predicted to gain under 4 meV more in the first or 8 meV in the second, and that gain is counted. One that runs out of steps may have up to 50 meV left. The size correction (after Kumagai and Oba) uses a static permittivity of 29 to 34 by axis, from our DFT code's perturbation theory with r²SCAN. That functional gives this crystal a direct gap of only 0.46 eV, so the permittivity is a rough one, from a coarse k-mesh that avoids the points of high symmetry.", "Only its likeliest places were calculated, so a lower one may have been missed. Only the nearest neighbours are listed, so longer bonds may be left out.", "A shallow level's depth isn't the hybrid's own, since the model takes its mass and permittivity from the study in r²SCAN.", "The remaining notes are on the crystal's structure and ground state.", "In an intermetallic compound, boride, carbide or silicide of a transition metal, the gap in r²SCAN can be too wide as well as too narrow."], "structure": {"cell": {"a": 6.024, "b": 11.638, "c": 3.623}, "sites": [["Y", "4g", 0.1272, 0.1496, 0], ["Mo", "4g", 0.1285, 0.417, 0], ["B", "4h", 0.0241, 0.6933, 0.5], ["B", "4h", 0.1138, 0.5473, 0.5], ["B", "4h", 0.1339, 0.9682, 0.5], ["B", "4h", 0.2141, 0.8142, 0.5]], "relaxed_in": "r²SCAN", "starting_structure": "a measured one from the Crystallography Open Database"}, "values": {"host_band_gap_eV": 0.39, "stable_charges": [1, 0], "transition_levels": [{"charges": "+1/0", "above_valence_band_eV": 0.39, "below_conduction_band_eV": 0.0, "kind": "shallow donor"}]}, "ground_state": {"method": "r²SCAN", "program": "our DFT code", "energy_above_hull_meV_per_atom": 0, "magnetic_order": "none"}, "notes_on_the_results": {"notes": ["VASP then ran DD-RSH-CAM on two of the defect's structures and on the perfect cell, with the atoms held. Those are the states that were stable in r²SCAN or might become so, and the hybrid hasn't tested any other charge. The valence-band top is the perfect cell's highest level, moved by r²SCAN's step from its k-point to the true top, and the gap of 0.4 eV is DD-RSH-CAM's by our DFT code. DD-RSH-CAM's share of exact exchange falls from 100% at short range to 3% at long range, which is the inverse of the crystal's electronic permittivity, and is half way between at 0.3 Å. Where a band edge is made of d levels whose shell isn't full, DD-RSH-CAM's gap can be far too wide: by 1 to 3 eV in the monoxides from MnO to NiO (Liu et al., 2020, J. Phys.: Condens. Matter 32, 015502). In our tests it is 0.7 eV too wide in TiO₂, whose shell is empty, and in LiCoO₂, whose cobalt has no moment, it is 6.5 eV where HSE06 gives 4.2.", "As the Fermi level rises through the gap, the defect's charge goes from +1 to 0. (+1/0) is shallow: no deeper state of its electron was found, and a hydrogen-like model with a calculated band mass of 0.49 free-electron masses binds it by under 0.01 eV. No negative state was found to be stable in the gap.", "Counting from the valence-band top, the study from r²SCAN's energies, in HSE06's gap of 0.5 eV, has (+1/0) shallow, under 0.01 eV from the conduction-band bottom by a hydrogen-like model.", "At a charge of +1, it has 1 B at 1.43 Å and 1 Mo at 1.73 Å."]}, "run_times": {"this_property": ["Our DFT code, r²SCAN DFPT permittivity and Born charges with their ground state (24 atoms, 162 k-points, 750-point k-mesh for the density and further k-points of its own for the field's response): 2.0 min on 16 vCPUs (AMD EPYC).", "Our DFT code, RPA@r²SCAN dielectric matrix at one q-point with its ground state (24 atoms, 4 k-points, 1,060 empty bands, 150 eV screening cutoff): 42 s on 16 vCPUs (Intel Xeon).", "Our DFT code, DD-RSH-CAM single point (24 atoms, 64 k-points): 3.0 min on 16 vCPUs (Intel Xeon).", "Our DFT code, DD-RSH-CAM's screened stand-in single point with band energies (24 atoms, 64 k-points, bands at 6 k-points): 4.4 min on 16 vCPUs (Intel Xeon).", "Our DFT code, r²SCAN single point (24 atoms, 32 k-points): 6 s on 4 vCPUs (AMD EPYC 9R45).", "Our DFT code, HSE06 single point with band energies (24 atoms, 64 k-points, bands at 6 k-points): 3.3 min on 16 vCPUs (Intel Xeon).", "Our DFT code, r²SCAN single point with band energies (24 atoms, 72 k-points, bands at 4 k-points): 10 s on 4 vCPUs (AMD EPYC).", "Our DFT code, r²SCAN DFPT permittivity and Born charges with their ground state (24 atoms, 30 k-points): 3.0 min on 16 vCPUs (Intel Xeon).", "Our DFT code, r²SCAN DFPT Γ-point phonons with their ground state (24 atoms, 30 k-points): 32 min on 16 vCPUs (Intel Xeon).", "pydefect, finite-size charge corrections, 14 runs: 2 to 3 s each on 4 vCPUs, summing to 31 s.", "Its runs, timed or not, include those on the perfect crystal, and the semilocal search for the defect's structures."]}}